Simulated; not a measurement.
{"formula": "PbCuInCl6", "space_group": "P-31c", "property": "relaxed structure and formation energy", "method": {"name": "r²SCAN+rVV10", "program": "dft"}, "notes": ["A learned potential took the relaxation's first steps, and DFT finished it. No distortion of lower symmetry was looked for, except any that an order of spins or orbitals brings, so the crystal may be unstable against one.", "The values with spin–orbit coupling rest on a further run, with no atom moved. All the others leave it out. In our tests on four compounds of Pb, formation energies lay 0.12 eV per atom below measured enthalpies on average without the coupling, and 0.03 below with it.", "The hull is built from a list of measured and predicted phases of these elements, in the same method. Most of those were relaxed by a learned potential and then loosely by DFT, which in a few left the potential's cell as it was.", "In our tests the cohesive energies of 22 transition metals missed by 0.4 eV per atom on average, and a compound carries its elements' errors in proportion.", "Without spin–orbit coupling, which lowers free atoms of Tl, Pb, Bi and Po, the cohesive energy is too high.", "The formation energy is relative to fcc Pb, fcc Cu, fcc In and Cl₂ molecules.", "Our list of phases has no other structure of this formula, so none was compared.", "r²SCAN binds monovalent Cu in halides too weakly against divalent Cu and the metal, by 0.3 to 0.5 eV for each Cu atom in our tests against measurement. So it makes the real CuCl, CuBr and CuI unstable, and halides with less Cu too stable.", "r²SCAN+rVV10 puts Cu's and Ag's filled d levels too high, so such a compound's gap is typically 1 to 2 eV too narrow, and can close.", "With spin–orbit coupling a gap in r²SCAN+rVV10 is usually too narrow, so it needn't be nearer the real one than the gap without."], "values": {"formation_energy_eV_per_atom": -1.227, "energy_above_hull_meV_per_atom": 52, "cohesive_energy_eV_per_atom": 3.2, "band_gap_eV": 1.25, "gap_is_direct": false, "least_direct_gap_eV": 1.32, "density_g_per_cm3": 4.39, "volume_Å3_per_atom": 25.16, "magnetic_order": "none", "formation_energy_with_spin_orbit_eV_per_atom": -1.192, "band_gap_with_spin_orbit_eV": 1.04, "least_direct_gap_with_spin_orbit_eV": 1.04, "dimensions_of_bonding": 3, "is_polar": false, "nearest_neighbours_Å": {"Cu–Cl": 2.5, "In–Cl": 2.53, "Pb–Cl": 2.9}, "neighbours": {"Pb": "6 Cl at 2.90 Å [PbCl₆ octahedron]", "Cu": "6 Cl at 2.50 Å [CuCl₆ octahedron, angles 84 to 95°]", "In": "6 Cl at 2.53 Å [InCl₆ octahedron, angles 83 to 95°]", "Cl": "1 Cu at 2.50 Å, 1 In at 2.53 Å (Cu–Cl–In 96°) and 1 Pb at 2.90 Å"}, "shortest_distances_of_other_pairs_Å": {"Cu–In": 3.75}, "lowest_mixture_of_other_formulas": [{"formula": "InCl3", "space_group": "C2/m", "share_of_atoms": 0.444, "formation_energy_eV_per_atom": -1.461, "structure_is_by_analogy": true}, {"formula": "PbCl2", "space_group": "Pnma", "share_of_atoms": 0.333, "formation_energy_eV_per_atom": -1.464, "structure_is_from": "the Materials Project"}, {"formula": "Cu3Cl4", "space_group": "I-42m", "share_of_atoms": 0.194, "formation_energy_eV_per_atom": -0.725, "structure_is_from": "OQMD"}, {"formula": "Cu", "share_of_atoms": 0.028}], "energy_above_that_mixture_meV_per_atom": 52}, "structure": {"cell": {"a": 6.501, "c": 12.376}, "sites": [["Pb", "2b", 0, 0, 0], ["Cu", "2c", "1/3", "2/3", 0.25], ["In", "2d", "2/3", "1/3", 0.25], ["Cl", "12i", 0.0036, 0.3659, 0.1349]], "relaxed_in": "r²SCAN+rVV10", "before_relaxation": {"source": "a calculated one from the Alexandria database", "space_group": "P-31c", "cell": {"a": 6.61, "c": 12.623}, "sites": [["Pb", "2b", 0, 0, 0], ["Cu", "2c", "1/3", "2/3", 0.25], ["In", "2d", "2/3", "1/3", 0.25], ["Cl", "12i", 0.003, 0.3636, 0.1365]]}}, "notes_on_the_results": {"notes": ["Through its 6 Cl, Pb shares corners with 6 Cu and 6 In. Through its 6 Cl, Cu shares edges with 3 In, and corners with 6 Pb. Through its 6 Cl, In shares edges with 3 Cu, and corners with 6 Pb.", "No moments survive from a start with parallel spins.", "The band gap is indirect, from H to M. The least direct gap lies at M."], "on_the_method": {"known_error": "On compounds with a large volume per atom in our tests, it missed measured formation enthalpies by 0.06 eV per atom and volumes by 1.7% on average. Its competing phases and elements may have used any of our builds. Put on one zero, their energies agreed within 0.13 meV per atom in nine of ten, but about one magnetic run in fifty ended in another state."}}, "run_times": {"relaxation_and_ground_state": ["The learned potential PET-MAD, first guess at the structure, which DFT may not use (18 atoms): 10 s on 4 vCPUs (AMD EPYC).", "r²SCAN+rVV10 single point, 2 runs (18 atoms): 18 s (18 k-points) and 34 s (32 k-points, spin-polarised) on 4 vCPUs (Intel Xeon).", "r²SCAN+rVV10 single point (18 atoms, 108 k-points): 15 s on 16 vCPUs (Intel Xeon).", "r²SCAN+rVV10 relaxation (18 atoms, 32 k-points, 5 steps): 11 s on 16 vCPUs (Intel Xeon).", "r²SCAN+rVV10 single point with band energies, 3 runs (18 atoms, 32 k-points): from 8 s (bands at 15 k-points) to 14 s (bands at 36 k-points) on 16 vCPUs (Intel Xeon), summing to 32 s.", "r²SCAN+rVV10 single point with band energies (18 atoms, 32 k-points, bands at 11 k-points): 19 s on 4 vCPUs (Intel Xeon).", "r²SCAN+rVV10+SOC single point with band energies, 2 runs (18 atoms, 18 k-points): 18 s (bands at 10 k-points) and 23 s (with a search for the band edges over many further k-points) on 16 vCPUs (Intel Xeon).", "Together these used 32 vCPU-minutes."]}}